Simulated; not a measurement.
{"property": "hyperfine couplings of a paramagnetic defect, as ESR and ENDOR would see them", "host": "wurtzite AlN", "formula": "AlN", "defect": "Y on a site of Al next to Zn on a site of Al", "symbol": "Y_Al–Zn_Al", "charge": 0, "spin_S": "1/2", "method": "Every coupling is calculated by DFT, and not measured, in the plane-wave PAW program VASP 6.6.1 (a patched build), with the tensors as in Szász, Hornos, Marsman and Gali (Phys. Rev. B 88, 075202). Each is under its method's name: the screened hybrid HSE06; DD-PBE0, an unscreened hybrid with a share of 1/ε∞ = 0.236 of exact exchange (with ε∞ from r²SCAN in our DFT code); the meta-GGA r²SCAN; or the GGA PBEsol. With less exact exchange a trapped carrier tends to spread further. The cell has 160 sites, on r²SCAN's lattice from our DFT code, with the Γ point alone, a cutoff of 400 eV and the PAW files Al_GW, N, Y_sv and Zn_GW. The starting structure and the spin came from an earlier search over sites, shapes and spins, in r²SCAN and HSE06 in our DFT code. HSE06 relaxed it at that spin, aiming at forces under 0.05 eV/Å. Each method was then made self-consistent at that one structure and spin, from HSE06's orbitals. To show the one k-point's error, which is probably smaller in the hybrids, PBEsol was also run on a 2×2×2 Monkhorst–Pack mesh. The contact term includes VASP's perturbative term for the core's polarisation at N, which VASP finds with a GGA's potential in every method. It leaves out the frozen core's polarisation at Al, Y and Zn. The calculation is scalar-relativistic, with no spin–orbit coupling, and so has no g shift and no orbital term. It has no vibrations either. Nuclear spins, moments and abundances are from EasySpin's table, after Stone (IAEA INDC(NDS)-0658 and 0650). For Zn the quadrupole moment is from Stone's later table (INDC(NDS)-0833).", "lab_check": "For nuclei other than transition-metal guests' own, the method passed its check against 73 measured couplings of 45 centres: HSE06's median error in a coupling's size was 7%, with 65 within 30%. DD-PBE0's was 7%, r²SCAN's 10% and PBEsol's 19%. HSE06's median error in 16 measured quadrupole couplings' sizes was 8%, and 58 of 71 centres had the point group of their source's model. Signs weren't checked, and many of the measured values were read from abstracts or from others' tables. Another 8 measured centres have no finished calculation.", "known_error": "In tests in HSE06 on a few centres, the largest coupling of the atom with the most spin changed by up to 7% in a cell twice as large (5 centres, in SiC, AlN, Si₃N₄ and HfO₂), by up to 3% with a higher cutoff and finer grids (9 centres), and by under 1% when relaxed further (10). In the first two of those tests, weaker couplings changed by up to 11% and 6%. All of those were at the Γ point. For five more centres in smaller cells of InGaZnO₄, In₂O₃ and ZnO, three of them at a mean-value point, the higher cutoff and finer grids changed none by over 4%. In narrower gaps the spin reaches further, and the errors are larger: for Se⁺ in Si, in PBEsol, 512 sites on a mesh changed the nearest Si's coupling by about 20%, and a weaker one by over a factor of two. Each PAW file was tested on a few small radicals or free ions, against all-electron X2C in PySCF in the same functional, with the coupling's operator by our own code. Each isotope below has VASP's error in a for the worst test with s-like spin, and for the worst with pure p or d spin, whose a comes from polarisation alone, where there was such a test. Those errors are percentages of the all-electron HSE06 value, and a positive one lies on the side away from zero. With p or d spin, much of r²SCAN's and PBEsol's difference from HSE06 in a is this error in the core's treatment, so b and the atoms' spins compare the functionals more fairly. The field gradients weren't tested in that way. Quadrupole couplings of B, Zn, Ga, Ge and In may be somewhat off. Searching 61 defects again, with three times the random moves, found a lower state at 7 of their 183 stable charges (4%).", "definitions": "Couplings are for H = S·A·I, with the state's whole spin S, and include the sign of the isotope's magnetic moment. The isotropic part a is the contact term. The axial part b is half of the dipolar principal value of largest size, so an axial tensor has a + 2b along its axis and a − b across it. At g = 2, 28.0 MHz splits a line by 1 mT. Vzz is the electric field gradient's principal value of largest size, and η is |Vxx − Vyy|/|Vzz|. In the methods other than HSE06, b and Vzz are from the principal values whose axes lie nearest to HSE06's. An atom's spin is the net spin, in electrons, of all the space that is nearer to it than to any other atom, so a vacancy's is shared among its neighbours. The parts by angular momentum are those within its PAW sphere, which misses much of a diffuse orbital and can take in some of a neighbour's. Places are in Å from the defect's middle. They and the axes are in the Cartesian frame of the primitive cell below. A small v is a vacancy.", "notes": ["The a of Zn is rough here, as it leaves out the core's polarisation. VASP's term for that is 20% of it in PBEsol.", "The quadrupole coupling of Al may be somewhat too small, through its PAW file."], "structure_in_HSE06": {"in_words": "One Y lies on a 4-fold site of Al, with 5 N at 2.14 to 2.82 Å. One Zn lies on a 4-fold site of Al, with 4 N at 1.97 to 2.07 Å. Those two atoms are 3.02 Å apart.", "atoms_as_element_x_y_z_spin": ["Y -0.77 0.45 1.22 0.03", "Zn 0.77 -0.45 -1.22 0.03", "N 2.40 0.55 -1.70 0.07", "N 0.73 -2.36 -1.70 0.07", "N -0.94 0.55 -1.59 0.01", "N 1.07 -0.62 0.82 0.63", "N -2.60 -0.54 0.74 0.02", "N -0.83 2.54 0.74 0.02", "N -0.82 0.47 3.45 0.00"]}, "spin_on_all_atoms_by_element": {"HSE06": {"Al": 0.0, "N": 0.94, "Y": 0.03, "Zn": 0.03}, "DD-PBE0": {"Al": 0.0, "N": 0.94, "Y": 0.03, "Zn": 0.03}, "r²SCAN": {"Al": 0.0, "N": 0.93, "Y": 0.03, "Zn": 0.04}, "PBEsol": {"Al": 0.02, "N": 0.9, "Y": 0.03, "Zn": 0.05}, "PBEsol on the mesh": {"Al": 0.02, "N": 0.89, "Y": 0.03, "Zn": 0.05}}, "isotopes": {"⁶⁷Zn": {"I": "5/2", "γ/2π_MHz/T": 2.669, "Q_barn": 0.122, "natural_abundance_percent": 4.1, "tests_on_radicals": {"with s-like spin": {"all_electron_a_in_HSE06_MHz": 577, "VASP's_error_percent": {"HSE06": -2, "r²SCAN": -1, "PBEsol": 0}}, "VASP's_error_in_b_in_HSE06_percent": 3}}, "⁸⁹Y": {"I": "1/2", "γ/2π_MHz/T": -2.095, "natural_abundance_percent": 100.0, "tests_on_radicals": {"with pure d spin": "none", "with s-like spin": {"all_electron_a_in_HSE06_MHz": -782, "VASP's_error_percent": {"HSE06": 3, "r²SCAN": 4, "PBEsol": 3}}, "VASP's_error_in_b_in_HSE06_percent": 8}}, "¹⁴N": {"I": "1", "γ/2π_MHz/T": 3.078, "Q_barn": 0.02044, "natural_abundance_percent": 99.632, "tests_on_radicals": {"with s-like spin": {"all_electron_a_in_HSE06_MHz": 127, "VASP's_error_percent": {"HSE06": 2, "r²SCAN": 13, "PBEsol": 5}}, "with pure p spin": {"all_electron_a_in_HSE06_MHz": 26.2, "VASP's_error_percent": {"HSE06": 6, "r²SCAN": 67, "PBEsol": 22}}, "VASP's_error_in_b_in_HSE06_percent": 3}}, "²⁷Al": {"I": "5/2", "γ/2π_MHz/T": 11.103, "Q_barn": 0.1466, "natural_abundance_percent": 100.0, "tests_on_radicals": {"with s-like spin": {"all_electron_a_in_HSE06_MHz": 640, "VASP's_error_percent": {"HSE06": -1, "r²SCAN": -5, "PBEsol": 0}}, "with pure p spin": {"all_electron_a_in_HSE06_MHz": -118, "VASP's_error_percent": {"HSE06": 4, "r²SCAN": 11, "PBEsol": -4}}, "VASP's_error_in_b_in_HSE06_percent": 0}}}, "about_the_shells": "No symmetry was imposed on the runs. The approximate point group has those of the crystal's operations that keep the nearby atoms within 0.07 Å (0.2 Å in a flexible network, if its bonds match), and the main spins and their couplings within 15%, in HSE06 or on a mesh if one was run. Spins and tensors are averaged over it, since the supercell and its k-point often have less symmetry than the defect. Where they split like nuclei by more than that, the group found is too low. A shell is the nuclei of one element that lie about as far from the defect's middle and whose principal values match within about 5% of the largest, by symmetry or by chance. Its values are their mean, and its place, neighbours and axis are those of one of them. Only the defect's own atoms, those with the most spin and the most strongly coupled are given, and none that lies nearly as close to the defect's image in the next cell. The values are for one frozen structure, whose spin can be gathered on fewer atoms than ESR finds. A real centre that hops or tunnels between like distortions shows their average, and one on another of the host's sites may differ.", "approximate_point_group": "Cs", "shells": [{"nucleus": "⁶⁷Zn", "count": 1, "role": "the defect's own", "place_Å": "0.77 -0.45 -1.22", "from_the_nearest_atom_with_the_most_spin_Å": 2.07, "neighbours": "4 N at 1.97 to 2.07 Å", "spin_on_each_atom": {"HSE06": 0.032, "DD-PBE0": 0.033, "r²SCAN": 0.045, "PBEsol": 0.053, "PBEsol on the mesh": 0.054}, "spin_in_its_sphere_in_HSE06": {"s": -0.008, "p": 0.007, "d": 0.038}, "isotropic_a_MHz": {"HSE06": -35.2, "DD-PBE0": -34.9, "r²SCAN": -31.2, "PBEsol": -14.8, "PBEsol on the mesh": -14.4}, "axial_b_MHz": {"HSE06": 4.94, "DD-PBE0": 4.98, "r²SCAN": 4.9, "PBEsol": 3.84, "PBEsol on the mesh": 4.18}, "principal_values_in_HSE06_MHz": [-42.8, -37.5, -25.3], "axis_of_b_in_HSE06": "0.21 -0.12 0.97", "quadrupole_coupling_eQVzz/h_MHz": {"HSE06": 25.8, "DD-PBE0": 25.8, "r²SCAN": 24.1, "PBEsol": 20.3, "PBEsol on the mesh": 21.0}, "η_in_HSE06": 0.16}, {"nucleus": "⁸⁹Y", "count": 1, "role": "the defect's own", "place_Å": "-0.77 0.45 1.22", "from_the_nearest_atom_with_the_most_spin_Å": 2.17, "neighbours": "5 N at 2.14 to 2.82 Å", "spin_on_each_atom": {"HSE06": 0.031, "DD-PBE0": 0.031, "r²SCAN": 0.028, "PBEsol": 0.029, "PBEsol on the mesh": 0.029}, "spin_in_its_sphere_in_HSE06": {"s": 0.001, "p": 0.042, "d": 0.036, "f": 0.007}, "isotropic_a_MHz": {"HSE06": -10.8, "DD-PBE0": -10.4, "PBEsol": 2.67, "PBEsol on the mesh": 0.48}, "axial_b_MHz": {"HSE06": -9.06, "DD-PBE0": -9.03, "r²SCAN": -8.48, "PBEsol": -7.71, "PBEsol on the mesh": -7.67}, "principal_values_in_HSE06_MHz": [-28.9, -2.12, -1.32], "axis_of_b_in_HSE06": "0.86 -0.50 0.12"}, {"nucleus": "¹⁴N", "count": 1, "role": "the one with the most spin in HSE06", "place_Å": "1.07 -0.63 0.82", "neighbours": "2 Al at 1.86 to 1.87 Å, 1 Zn at 2.07 Å and 1 Y at 2.17 Å", "spin_on_each_atom": {"HSE06": 0.632, "DD-PBE0": 0.627, "r²SCAN": 0.539, "PBEsol": 0.424, "PBEsol on the mesh": 0.435}, "spin_in_its_sphere_in_HSE06": {"s": 0.016, "p": 0.417}, "isotropic_a_MHz": {"HSE06": 23.4, "DD-PBE0": 22.7, "r²SCAN": 36.5, "PBEsol": 15.1, "PBEsol on the mesh": 15.4}, "core's_part_of_a_in_HSE06_MHz": -30.0, "axial_b_MHz": {"HSE06": 30.0, "DD-PBE0": 29.9, "r²SCAN": 26.2, "PBEsol": 19.9, "PBEsol on the mesh": 20.4}, "principal_values_in_HSE06_MHz": [83.5, -6.85, -6.43], "axis_of_b_in_HSE06": "-0.59 0.34 0.73", "quadrupole_coupling_eQVzz/h_MHz": {"HSE06": 5.05, "DD-PBE0": 5.03, "r²SCAN": 4.32, "PBEsol": 3.37, "PBEsol on the mesh": 3.49}, "η_in_HSE06": 0.13}, {"nucleus": "²⁷Al", "count": 2, "place_Å": "0.79 -2.36 1.43", "from_the_nearest_atom_with_the_most_spin_Å": 1.87, "neighbours": "4 N at 1.85 to 1.89 Å", "spin_on_each_atom": {"HSE06": -0.003, "DD-PBE0": -0.003, "r²SCAN": -0.004, "PBEsol": 0.0, "PBEsol on the mesh": 0.0}, "spin_in_its_sphere_in_HSE06": {"s": -0.003, "p": -0.005, "d": 0.003}, "isotropic_a_MHz": {"HSE06": -23.3, "DD-PBE0": -23.1, "r²SCAN": -20.9, "PBEsol": -15.0, "PBEsol on the mesh": -15.2}, "axial_b_MHz": {"HSE06": 0.62, "DD-PBE0": 0.62, "r²SCAN": 0.4, "PBEsol": 0.41, "PBEsol on the mesh": 0.43}, "principal_values_in_HSE06_MHz": [-24.2, -23.6, -22.1], "axis_of_b_in_HSE06": "0.18 0.92 -0.34", "quadrupole_coupling_eQVzz/h_MHz": {"HSE06": -4.78, "DD-PBE0": -4.78, "r²SCAN": -4.36, "PBEsol": -4.18, "PBEsol on the mesh": -4.14}, "η_in_HSE06": 0.67}, {"nucleus": "¹⁴N", "count": 2, "place_Å": "0.73 -2.36 -1.70", "from_the_nearest_atom_with_the_most_spin_Å": 3.08, "neighbours": "3 Al at 1.85 to 1.87 Å and 1 Zn at 1.97 Å", "spin_on_each_atom": {"HSE06": 0.069, "DD-PBE0": 0.069, "r²SCAN": 0.081, "PBEsol": 0.086, "PBEsol on the mesh": 0.086}, "spin_in_its_sphere_in_HSE06": {"s": 0.002, "p": 0.049}, "isotropic_a_MHz": {"HSE06": 3.48, "DD-PBE0": 3.4, "r²SCAN": 5.2, "PBEsol": 2.61, "PBEsol on the mesh": 2.63}, "core's_part_of_a_in_HSE06_MHz": -3.6, "axial_b_MHz": {"HSE06": 3.72, "DD-PBE0": 3.74, "r²SCAN": 4.27, "PBEsol": 4.33, "PBEsol on the mesh": 4.3}, "principal_values_in_HSE06_MHz": [10.9, -0.27, -0.2], "axis_of_b_in_HSE06": "-0.03 0.74 0.68", "quadrupole_coupling_eQVzz/h_MHz": {"HSE06": 0.91, "DD-PBE0": 0.92, "r²SCAN": 1.04, "PBEsol": 1.12, "PBEsol on the mesh": 1.12}, "η_in_HSE06": 0.37}, {"nucleus": "¹⁴N", "count": 2, "place_Å": "0.73 -2.22 3.32", "from_the_nearest_atom_with_the_most_spin_Å": 2.99, "neighbours": "4 Al at 1.89 to 1.90 Å", "spin_on_each_atom": {"HSE06": 0.02, "DD-PBE0": 0.02, "r²SCAN": 0.022, "PBEsol": 0.022, "PBEsol on the mesh": 0.023}, "spin_in_its_sphere_in_HSE06": {"s": 0.001, "p": 0.015}, "isotropic_a_MHz": {"HSE06": 1.52, "DD-PBE0": 1.49, "r²SCAN": 1.93, "PBEsol": 1.0, "PBEsol on the mesh": 1.07}, "core's_part_of_a_in_HSE06_MHz": -1.09, "axial_b_MHz": {"HSE06": 1.23, "DD-PBE0": 1.23, "r²SCAN": 1.29, "PBEsol": 1.19, "PBEsol on the mesh": 1.24}, "principal_values_in_HSE06_MHz": [3.97, 0.3, 0.28], "axis_of_b_in_HSE06": "0.05 -0.57 0.82", "quadrupole_coupling_eQVzz/h_MHz": {"HSE06": -0.15, "DD-PBE0": -0.15, "r²SCAN": -0.14, "PBEsol": -0.13, "PBEsol on the mesh": -0.14}, "η_in_HSE06": 0.62}, {"nucleus": "¹⁴N", "count": 2, "place_Å": "2.33 -3.18 0.82", "from_the_nearest_atom_with_the_most_spin_Å": 2.85, "neighbours": "4 Al at 1.85 to 1.91 Å", "spin_on_each_atom": {"HSE06": 0.023, "DD-PBE0": 0.023, "r²SCAN": 0.023, "PBEsol": 0.025, "PBEsol on the mesh": 0.024}, "spin_in_its_sphere_in_HSE06": {"s": 0.001, "p": 0.018}, "isotropic_a_MHz": {"HSE06": 0.8, "DD-PBE0": 0.76, "r²SCAN": 1.1, "PBEsol": 0.32, "PBEsol on the mesh": 0.38}, "core's_part_of_a_in_HSE06_MHz": -1.3, "axial_b_MHz": {"HSE06": 1.45, "DD-PBE0": 1.45, "r²SCAN": 1.45, "PBEsol": 1.43, "PBEsol on the mesh": 1.36}, "principal_values_in_HSE06_MHz": [3.71, -0.65, -0.65], "axis_of_b_in_HSE06": "-0.45 0.89 0.02", "quadrupole_coupling_eQVzz/h_MHz": {"HSE06": -0.33, "DD-PBE0": -0.33, "r²SCAN": -0.37, "PBEsol": -0.37, "PBEsol on the mesh": -0.39}, "η_in_HSE06": 0.46}, {"nucleus": "²⁷Al", "count": 2, "place_Å": "2.29 -3.14 -1.09", "from_the_nearest_atom_with_the_most_spin_Å": 3.38, "neighbours": "4 N at 1.85 to 1.91 Å", "spin_on_each_atom": {"HSE06": -0.002, "DD-PBE0": -0.002, "r²SCAN": -0.001, "PBEsol": 0.0, "PBEsol on the mesh": 0.0}, "spin_in_its_sphere_in_HSE06": {"p": -0.001}, "isotropic_a_MHz": {"HSE06": -3.07, "DD-PBE0": -3.08, "r²SCAN": -4.13, "PBEsol": -4.2, "PBEsol on the mesh": -4.06}, "axial_b_MHz": {"HSE06": 0.38, "DD-PBE0": 0.38, "r²SCAN": 0.31, "PBEsol": 0.22, "PBEsol on the mesh": 0.22}, "principal_values_in_HSE06_MHz": [-3.58, -3.33, -2.31], "axis_of_b_in_HSE06": "-0.37 0.74 0.56", "quadrupole_coupling_eQVzz/h_MHz": {"HSE06": 3.34, "DD-PBE0": 3.34, "r²SCAN": 3.17, "PBEsol": 3.07, "PBEsol on the mesh": 3.07}, "η_in_HSE06": 0.96}], "agreement_between_methods": {"about": "Each is against HSE06. The overlap is 1 − Σ|s − s′|/Σ(|s| + |s′|) over all atoms, and is 1 where their spins are the same. The counts and the mean are over the shells above that have a principal value of 5 MHz or more in HSE06, and the mean is of the changes' sizes, in the principal value whose axis lies nearest to that of HSE06's largest. DD-PBE0 has nearly HSE06's share of exact exchange in this host, so their agreement is little test.", "DD-PBE0": {"overlap_of_the_atoms'_spins": 1.0, "shells_with_the_same_sign_of_a": "5 of 5", "same_strongest_shell": true, "mean_change_in_the_largest_principal_value_percent": 1}, "r²SCAN": {"overlap_of_the_atoms'_spins": 0.9, "shells_with_the_same_sign_of_a": "5 of 5", "same_strongest_shell": true, "mean_change_in_the_largest_principal_value_percent": 15}, "PBEsol": {"overlap_of_the_atoms'_spins": 0.79, "shells_with_the_same_sign_of_a": "4 of 5", "same_strongest_shell": true, "mean_change_in_the_largest_principal_value_percent": 35}}, "host_crystal": {"space_group": "P6_3mc", "primitive_cell_Å": ["3.1071 0.0000 0.0000", "-1.5536 2.6908 0.0000", "0.0000 0.0000 4.9789"], "supercell_matrix": [[-4, 0, 0], [1, -2, 2], [2, 5, 0]], "nearest_image_Å": 12.4}, "run_times": ["a rough start in PBEsol or PBEsol+U, an HSE06 relaxation, and the couplings in HSE06 and then in the three other methods, and in PBEsol on a mesh, in VASP (160 atoms): 2,748 s on 16 vCPUs (Intel Xeon)."]}